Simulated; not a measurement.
{"formula": "Li4GaSbO6", "space_group": "C2", "property": "band gap", "method": {"name": "HSE06, without phonons or spin–orbit coupling, but for the values that name the coupling", "program": "dft", "known_error": "In our tests on crystals other than halides to which it gave 4 to 6 eV, HSE06 missed 14 measured band gaps by 0.4 eV on average, nearly always too narrow, and 28 edges of absorption by as much, either way."}, "notes": ["The change that spin–orbit coupling makes to the gap is from HSE06 made self-consistent with it.", "Coordinates of k are in the reciprocal axes of the conventional cell."], "structure": {"cell": {"a": 5.128, "b": 8.858, "c": 5.135, "beta": 109.62}, "sites": [["Li", "2a", 0, 0, 0], ["Li", "2a", 0, 0.3191, 0], ["Li", "2a", 0, 0.6714, 0], ["Li", "2b", 0, 0.1612, 0.5], ["Ga", "2b", 0, 0.8294, 0.5], ["Sb", "2b", 0, 0.4948, 0.5], ["O", "4c", 0.222, 0.6611, 0.7324], ["O", "4c", 0.2447, 0.4848, 0.2722], ["O", "4c", 0.2466, 0.8392, 0.2697]], "relaxed_in": "r²SCAN", "starting_structure": "a calculated one from the Open Quantum Materials Database"}, "values": {"band_gap_eV": 5.61, "gap_type": "indirect", "valence_top_at": "zone-boundary point k = (0, 1, 0)", "conduction_bottom_at": "Γ", "least_direct_gap_eV": 5.76, "least_direct_gap_at": "Γ", "band_gap_with_spin_orbit_eV": 5.61, "least_direct_gap_with_spin_orbit_eV": 5.76}, "ground_state": {"method": "r²SCAN", "program": "dft", "energy_above_hull_meV_per_atom": 0, "band_gap_eV": 4.54, "band_gap_with_spin_orbit_eV": 4.54, "magnetic_order": "none"}, "run_times": {"this_property": ["HSE06 single point with band energies (12 atoms, 60 k-points, bands at 5 k-points): 21 s on 16 vCPUs (Intel Xeon).", "HSE06 single point (12 atoms, 36 k-points): 5 s on 16 vCPUs (AMD EPYC).", "HSE06+SOC single point (12 atoms, 36 k-points): 55 s on 16 vCPUs (Intel Xeon).", "Together these used 22 vCPU-minutes."]}}